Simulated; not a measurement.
{"formula": "ScNi2Al5", "space_group": "Immm", "property": "orbital make-up of the electronic states", "method": {"name": "r²SCAN, with Löwdin's projections of the states", "program": "our DFT code", "known_error": "In our tests on 61 crystals, our DFT code and VASP agreed within 0.05 eV on a centre and 1 point on a share nine times in ten, but another choice of orbitals often changes a share by 10 to 60% of itself, and typically moves a centre by 0.1 eV, or by 0.3 for an early metal's d and 0.7 for a metal's p."}, "notes": ["Our DFT code projects the states on free atoms' orbitals, made orthogonal by Löwdin's method, and our own script averages over energy, so counts and shares are approximate.", "A shell's centre is the mean energy of the middle 80% of its filled states, over all its element's atoms, and its marks are the means around their 10% and 90% points. Its count includes its share of the bonds, so a formally empty shell has one too.", "Energies are from the Fermi level, and states are counted down to −12 eV, or −17 for Sc 3d and Al 3p. A shell may have gaps between its marks, so its centre is a mean and needn't be a level. Weight in a distant band can pull a mark far out, and the centre too.", "Densities of states are of both spins, and are converged to about 5%, except beside narrow peaks and in dips. Those at the Fermi level are averaged over about 0.1 eV, so beside a steep edge they take in its tail.", "The rest of the states lies in shells that aren't named, such as most elements' outer s, or in no orbital, as between the atoms. Most metals' empty p shells aren't projected on, so their neighbours' counts and shares take in part of that weight.", "The d shell of Sc is wide enough to take in part of the neighbours' states, so its weight in the filled states and at the Fermi level can be too high."], "caution": "The crystal's structure or ground state is in some doubt; see the notes after the results.", "values": {"filled_shells": {"Sc 3d": {"electrons_per_atom": 1.7, "centre_eV": -1.87, "lower_mark_eV": -4.8, "upper_mark_eV": -0.3}, "Ni 3d": {"electrons_per_atom": 8.9, "centre_eV": -2.45, "lower_mark_eV": -3.7, "upper_mark_eV": -1.3}, "Al 3p": {"electrons_per_atom": 2.3, "centre_eV": -3.86, "lower_mark_eV": -8.0, "upper_mark_eV": -0.8}}, "states_at_the_fermi_level_per_eV_per_atom": 0.29, "mean_states_per_eV_per_atom_in_ranges_from_the_fermi_level": {"−1.5 to 0 eV": 0.52, "−0.3 to 0 eV": 0.3, "0 to 0.3 eV": 0.3, "0 to 1.5 eV": 0.4}, "shares_at_the_fermi_level_percent": {"Al 3p": 40, "Sc 3d": 23, "Ni 3d": 22, "the rest": 15}, "states_at_the_fermi_level_per_eV_per_atom_of_its_element": {"Sc 3d": 0.53, "Ni 3d": 0.26, "Al 3p": 0.19}}, "structure": {"cell": {"a": 3.801, "b": 7.126, "c": 9.151}, "sites": [["Sc", "2a", 0, 0, 0], ["Ni", "4j", 0.5, 0, 0.2473], ["Al", "2d", 0.5, 0, 0.5], ["Al", "8l", 0, 0.189, 0.3428]], "relaxed_in": "r²SCAN", "starting_structure": "a calculated one from the Alexandria database"}, "ground_state": {"method": "r²SCAN", "program": "our DFT code", "energy_above_hull_meV_per_atom": 92, "magnetic_order": "none"}, "notes_on_the_results": {"notes": ["Within 1.5 eV of the Fermi level the density of states, per eV and atom and averaged over about 0.1 eV, is highest (0.82) at the lower end of that range. Within 1.5 eV of the Fermi level it is lowest (0.29) at the Fermi level.", "The remaining notes are on the crystal's structure and ground state.", "Another structure of this formula, one from Alexandria in space group I4/mmm, lies 60 meV per atom below the crystal."]}, "run_times": {"this_property": ["Our DFT code, r²SCAN single point with density of states (8 atoms, 11×11×11 k-mesh, 20×20×20 k-mesh for the density of states): 59 s on 16 vCPUs (Intel Xeon)."]}}